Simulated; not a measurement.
{"formula": "GdRh2", "space_group": "Fd-3m", "property": "relaxed structure and ground state", "method": {"name": "HSEsol", "program": "dft", "in_general": "The crystal is relaxed with density functional theory in a plane-wave PAW code, using HSEsol, a hybrid of PBEsol with a quarter of exact exchange at short range, with spin. DFT starts from a learned potential's guess (PET-MAD or PET-OMat) where that lies near the starting structure, and from the starting structure too where the guess goes far. A few collinear magnetic orders are tried wherever a moment survives, and the relaxation keeps the starting symmetry unless such an order lowers it. All this is at 0 K, for perfectly ordered crystals, without zero-point energy, spin–orbit coupling, a Hubbard U or long-range dispersion forces. Here r²SCAN relaxes each crystal first and searches its magnetic orders. HSEsol then relaxes it again on a coarser k-mesh, and its energy is corrected to the usual mesh by the change that r²SCAN shows between the two. In HSE06, where we tested it, that leaves an error of about 2 meV per atom in an insulator, and up to 20 in a metal. Where both functionals give a crystal no moments and a gap of over 0.15 eV, and r²SCAN shows that the coarser mesh displaces its structure, that is corrected in the same way.", "caveats": ["HSEsol keeps HSE06's screening length, which HSE06's authors chose partly by its agreement with 13 solids' measured band gaps."]}, "notes": ["HSEsol began from r²SCAN's result, and ran on a coarser k-mesh. Its energy is corrected to the usual mesh by the change that r²SCAN shows between the two, which in a metal leaves it uncertain by 5 to 20 meV per atom."], "structure": {"origin_choice": 2, "cell": {"a": 7.438}, "sites": [["Gd", "8a", 0.125, 0.125, 0.125], ["Rh", "16d", 0.5, 0.5, 0.5]], "relaxed_in": "HSEsol", "starting_structure": "a calculated one from the Materials Project", "before_relaxation": {"space_group": "Fd-3m", "origin_choice": 2, "cell": {"a": 7.531}, "sites": [["Gd", "8a", 0.125, 0.125, 0.125], ["Rh", "16d", 0.5, 0.5, 0.5]]}}, "values": {"volume_Å3_per_atom": 17.14, "density_g_per_cm3": 11.72, "formation_energy_eV_per_atom": -0.81, "band_gap_eV": 0.0, "magnetic_order": "ferromagnetic", "net_spin_moment_μB_per_formula_unit": 6.95, "largest_atomic_spin_moment_μB": 7.11}, "notes_on_the_results": {"notes": ["Relaxed GdRh₂: space group Fd-3m, 6 atoms in the primitive cell, 17.14 Å³ per atom, 11.72 g/cm³", "Neighbours: Gd has 12 Rh at 3.08 Å and 4 Gd at 3.22 Å. Rh has 6 Rh at 2.63 Å and 6 Gd at 3.08 Å [icosahedron].", "Formation energy: −0.810 eV per atom, from ferromagnetic hcp Gd (space group P6_3/mmc) and fcc Rh (space group Fm-3m).", "Magnetism: undecided, since HSEsol can't rank its best parallel and opposed orders. The results here are for the one that is ferromagnetic, with a net moment of 6.95 μB per formula unit (μ₀M = 1.575 T). The moments within atomic spheres, whose radii are about 0.4 of each atom's shortest bond and so grow with it, are Gd 7.11, Rh −0.15 μB. r²SCAN searched the magnetic orders from six collinear starts, and its best with opposed spins was then relaxed in HSEsol too. In HSEsol that lies 11.1 meV per Gd above parallel spins, give or take 60 on these k-meshes, which is too little to rank them. In r²SCAN itself, the best order with opposed spins lies 17.1 meV per Gd above parallel spins.", "r²SCAN had relaxed the crystal to 17.74 Å³ per atom.", "Band gap (HSEsol): none, so it is a metal."]}, "run_times": {"this_calculation": ["r²SCAN single point, 11 runs (spin-polarised): from 6 s (6 atoms, 5×5×5 k-mesh) to 26 s (12 atoms, 256 k-points, light settings) on 4 vCPUs, summing to 2.7 min.", "r²SCAN single point, 4 runs (spin-polarised): from 13 s (12 atoms, 216 k-points, light settings) to 27 s (24 atoms, 108 k-points, light settings) on 16 vCPUs, summing to 80 s.", "r²SCAN relaxation (6 atoms, 7×7×7 k-mesh, spin-polarised, 5 steps): 14 s on 4 vCPUs (AMD EPYC).", "HSEsol single point, 4 runs (spin-polarised): from 56 s (6 atoms, 128 k-points) to 3.1 min (12 atoms, 64 k-points) on 16 vCPUs, summing to 7.2 min.", "PBEsol+U single point, 3 runs (spin-polarised): from 5 s (6 atoms, 3×3×3 k-mesh) to 14 s (12 atoms, 16 k-points) on 4 vCPUs (Intel Xeon), summing to 24 s.", "PBEsol+U search for the lowest filling of the orbitals, 2 runs (spin-polarised, light settings): 7 s (6 atoms, 3×3×3 k-mesh) and 70 s (12 atoms, 16 k-points) on 4 vCPUs (Intel Xeon).", "PBEsol+U single point (12 atoms, 16 k-points, spin-polarised): 8 s on 4 vCPUs (Intel Xeon).", "HSEsol relaxation, 2 runs (spin-polarised, 5 steps): 3.8 min (6 atoms, 128 k-points) and 15 min (12 atoms, 64 k-points) on 16 vCPUs (Intel Xeon).", "Together these used 7.7 vCPU-hours."]}}